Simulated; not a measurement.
{"formula": "CaAg2F4", "space_group": "Cmmm", "property": "effective masses", "method": {"name": "r²SCAN without spin–orbit coupling or phonons, as the bare bands' conductivity masses, averaged over each edge's carriers at 300 K", "program": "The DFT code and BoltzTraP2 26.3.1"}, "notes": ["A carrier's mass is the harmonic mean over directions.", "The distance to the next band is the least at one k-point, among the states within 0.1 eV of the edge.", "Values are capped at 50 mₑ. A heavier mass is only rough, and the interpolation's noise can make it far too light.", "Coordinates of k are in the reciprocal axes of the conventional cell.", "The remaining notes are on the crystal's structure and ground state.", "r²SCAN puts Cu's and Ag's filled d levels too high, so such a compound's gap is typically 1 to 2 eV too narrow, and can close."], "caution": "Some of these results are doubtful; see the notes after them.", "values": {"electron_mass_mₑ": 0.53, "electron_masses_by_direction_mₑ": {"along c": 0.52, "along b": 0.52, "along a": 0.55}, "electron_density_of_states_mass_mₑ": 0.53, "effective_density_of_conduction_states_at_300_K_per_cm3": 9.6e+18, "conduction_bottom_at": "Γ", "distance_to_the_next_conduction_band_eV": 4.2, "hole_mass_mₑ": 1.5, "hole_masses_by_direction_mₑ": {"along c": 0.85, "along a": 1.3, "along b": "over 50"}, "hole_density_of_states_mass_mₑ": 3.9, "effective_density_of_valence_states_at_300_K_per_cm3": 1.9e+20, "valence_top_at": "zone-boundary point k = (0, 1, 0)", "distance_to_the_next_valence_band_eV": 0.08}, "structure": {"cell": {"a": 6.664, "b": 10.002, "c": 3.592}, "sites": [["Ag", "4e", 0.25, 0.25, 0], ["Ca", "2c", 0.5, 0, 0.5], ["F", "4g", 0.293, 0, 0], ["F", "4j", 0, 0.2762, 0.5]], "relaxed_in": "r²SCAN", "starting_structure": "a calculated one from the Alexandria database"}, "ground_state": {"method": "r²SCAN", "program": "dft", "energy_above_hull_meV_per_atom": 128, "magnetic_order": "none"}, "notes_on_the_results": {"notes": ["The valence band comes within 0.02 eV of its top at Γ too.", "Holes, whose edge lies at the zone-boundary point k = (0, 1, 0): 0.85 mₑ along c, 1.31 along a and 77 along b, with a harmonic mean of 1.54. Their band comes within 0.02 eV of that edge at Γ, where the gap counts as direct. Their density-of-states mass, with all bands and valleys, is 3.86 mₑ. At the edge's own wavevector, the next band lies 0.86 eV lower. Among the states within 0.1 eV of the edge, that vertical distance falls to about 0.08 eV.", "The gap of these bands, 1.44 eV, is well under HSE06's with spin–orbit coupling, 2.83, so their edges may be other states than the real ones, or have other shapes."], "on_the_method": {"known_error": "These bands' gap is far from HSE06's, which our tests don't cover, and a light band's mass can then be off by a factor of two or more."}}, "run_times": {"this_property": ["r²SCAN single point with band energies, 3 runs (7 atoms, 80 k-points): from 6 s (bands at 1 k-point) to 11 s (bands at 250 k-points) on 4 vCPUs (AMD EPYC), summing to 25 s.", "r²SCAN single point with band energies, 3 runs (7 atoms, 80 k-points): from 7 s (bands at 279 k-points) to 7 s (bands at 320 k-points) on 16 vCPUs (AMD EPYC), summing to 21 s.", "BoltzTraP2, band interpolation and Boltzmann transport (7 atoms, 3 bands, 581 irreducible k-points): 6 s on 4 vCPUs (Intel Xeon).", "Together these used 7.7 vCPU-minutes."]}}